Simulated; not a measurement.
{"series": "recombinative desorption, as the site changes (reaction: H* + H* → H₂(g); crystal: Si₀.₂₅Ge₀.₇₅; face: (001)-2×1; cover of the other sites: none; strain: that of growth on Si)", "what_changes": "the site", "about": "These values are gathered from the members' own records, and the series may have further members that aren't given here. A pair of members is compared in the methods that have both. The methods disagree on it if two put it in opposite orders, each by more than any stated margin, and it's otherwise too close to tell if one is within that margin. Signs are counted likewise. A percentage is null where the mean size is within the margin. Agreement between methods doesn't show that they're right.", "quantities": [{"quantity": "the barrier from the lowest earlier minimum on the surface to the saddle, in eV", "methods_and_checks": ["Plane-wave PAW DFT on slabs in the DFT code, with no zero-point terms. A learned potential proposed the structures, r²SCAN+rVV10 converged them, and any other method is a single point on those. This sort of step missed our check against measurements. Against 6 measured barriers to the desorption of H₂ from Si, Ge and diamond, and of HCl and HBr from Ge, with zero-point terms added and the lowest of our mechanisms for each, r²SCAN+rVV10 was off by 0.33 eV on average (15% of their mean size), and too high in 4. On the same structures the error was 0.34 eV (15%) in HSE06-D3(BJ), 0.43 eV (19%) in rev-vdW-DF2, 0.49 eV (21%) in RPBE. Of 8 differences over 0.3 eV between those cases, r²SCAN+rVV10 had the right sign in 8, and was off by 0.63 eV (39%) on average. Most of the references rest on desorption peaks with an assumed prefactor, and are uncertain by about 15%. The largest misses, on diamond, are each for one mechanism. RPBE has no dispersion term, so can put a state that dispersion binds, as it does a large adsorbed molecule, far too high. The methods' agreement is therefore also counted without it."], "members": [{"member": "at neighbouring atoms of two dimers in one row (Si–H and Si–H)", "note": "Its own record lists a doubt.", "r²SCAN+rVV10": 1.97, "HSE06-D3(BJ)": 1.92, "rev-vdW-DF2": 1.74, "RPBE": 1.76}, {"member": "at the two atoms of one dimer (Si–H and Si–H)", "r²SCAN+rVV10": 2.46, "HSE06-D3(BJ)": 2.42, "rev-vdW-DF2": 2.26, "RPBE": 2.27}], "agreement": {"margin": 0.03, "all methods but RPBE": {"on_each_member's_sign": {"agree": 2, "disagree": 0}, "on_each_pair's_order": {"agree": 1, "disagree": 0}}, "all methods": {"on_each_member's_sign": {"agree": 2, "disagree": 0}, "on_each_pair's_order": {"agree": 1, "disagree": 0}}, "HSE06-D3(BJ) against r²SCAN+rVV10": {"on_each_member's_sign": {"agree": 2, "disagree": 0}, "on_each_pair's_order": {"agree": 1, "disagree": 0}, "mean_difference": -0.045, "mean_absolute_difference_as_percent_of_the_mean_size": 2.0, "mean_absolute_difference_in_changes_between_members_as_percent_of_their_mean_size": 2.0}, "rev-vdW-DF2 against r²SCAN+rVV10": {"on_each_member's_sign": {"agree": 2, "disagree": 0}, "on_each_pair's_order": {"agree": 1, "disagree": 0}, "mean_difference": -0.215, "mean_absolute_difference_as_percent_of_the_mean_size": 9.7, "mean_absolute_difference_in_changes_between_members_as_percent_of_their_mean_size": 6.1}, "RPBE against r²SCAN+rVV10": {"on_each_member's_sign": {"agree": 2, "disagree": 0}, "on_each_pair's_order": {"agree": 1, "disagree": 0}, "mean_difference": -0.2, "mean_absolute_difference_as_percent_of_the_mean_size": 9.0, "mean_absolute_difference_in_changes_between_members_as_percent_of_their_mean_size": 4.1}}}, {"quantity": "the largest rise on the whole way from the reactants to the products, any desorption included, in eV", "methods_and_checks": ["Plane-wave PAW DFT on slabs in the DFT code, with no zero-point terms. A learned potential proposed the structures, r²SCAN+rVV10 converged them, and any other method is a single point on those. This sort of step missed our check against measurements. Against 6 measured barriers to the desorption of H₂ from Si, Ge and diamond, and of HCl and HBr from Ge, with zero-point terms added and the lowest of our mechanisms for each, r²SCAN+rVV10 was off by 0.33 eV on average (15% of their mean size), and too high in 4. On the same structures the error was 0.34 eV (15%) in HSE06-D3(BJ), 0.43 eV (19%) in rev-vdW-DF2, 0.49 eV (21%) in RPBE. Of 8 differences over 0.3 eV between those cases, r²SCAN+rVV10 had the right sign in 8, and was off by 0.63 eV (39%) on average. Most of the references rest on desorption peaks with an assumed prefactor, and are uncertain by about 15%. The largest misses, on diamond, are each for one mechanism. RPBE has no dispersion term, so can put a state that dispersion binds, as it does a large adsorbed molecule, far too high. The methods' agreement is therefore also counted without it."], "members": [{"member": "at neighbouring atoms of two dimers in one row (Si–H and Si–H)", "note": "Its own record lists a doubt.", "r²SCAN+rVV10": 1.97, "HSE06-D3(BJ)": 1.92, "rev-vdW-DF2": 1.74, "RPBE": 1.76}, {"member": "at the two atoms of one dimer (Si–H and Si–H)", "r²SCAN+rVV10": 2.46, "HSE06-D3(BJ)": 2.42, "rev-vdW-DF2": 2.26, "RPBE": 2.27}], "agreement": {"margin": 0.03, "all methods but RPBE": {"on_each_member's_sign": {"agree": 2, "disagree": 0}, "on_each_pair's_order": {"agree": 1, "disagree": 0}}, "all methods": {"on_each_member's_sign": {"agree": 2, "disagree": 0}, "on_each_pair's_order": {"agree": 1, "disagree": 0}}, "HSE06-D3(BJ) against r²SCAN+rVV10": {"on_each_member's_sign": {"agree": 2, "disagree": 0}, "on_each_pair's_order": {"agree": 1, "disagree": 0}, "mean_difference": -0.045, "mean_absolute_difference_as_percent_of_the_mean_size": 2.0, "mean_absolute_difference_in_changes_between_members_as_percent_of_their_mean_size": 2.0}, "rev-vdW-DF2 against r²SCAN+rVV10": {"on_each_member's_sign": {"agree": 2, "disagree": 0}, "on_each_pair's_order": {"agree": 1, "disagree": 0}, "mean_difference": -0.215, "mean_absolute_difference_as_percent_of_the_mean_size": 9.7, "mean_absolute_difference_in_changes_between_members_as_percent_of_their_mean_size": 6.1}, "RPBE against r²SCAN+rVV10": {"on_each_member's_sign": {"agree": 2, "disagree": 0}, "on_each_pair's_order": {"agree": 1, "disagree": 0}, "mean_difference": -0.2, "mean_absolute_difference_as_percent_of_the_mean_size": 9.0, "mean_absolute_difference_in_changes_between_members_as_percent_of_their_mean_size": 4.1}}}, {"quantity": "the reaction energy, in eV", "methods_and_checks": ["Plane-wave PAW DFT on slabs in the DFT code, with no zero-point terms. A learned potential proposed the structures, r²SCAN+rVV10 converged them, and any other method is a single point on those. This sort of step missed our check against measurements. Against 6 measured barriers to the desorption of H₂ from Si, Ge and diamond, and of HCl and HBr from Ge, with zero-point terms added and the lowest of our mechanisms for each, r²SCAN+rVV10 was off by 0.33 eV on average (15% of their mean size), and too high in 4. On the same structures the error was 0.34 eV (15%) in HSE06-D3(BJ), 0.43 eV (19%) in rev-vdW-DF2, 0.49 eV (21%) in RPBE. Of 8 differences over 0.3 eV between those cases, r²SCAN+rVV10 had the right sign in 8, and was off by 0.63 eV (39%) on average. Most of the references rest on desorption peaks with an assumed prefactor, and are uncertain by about 15%. The largest misses, on diamond, are each for one mechanism. RPBE has no dispersion term, so can put a state that dispersion binds, as it does a large adsorbed molecule, far too high. The methods' agreement is therefore also counted without it."], "members": [{"member": "at neighbouring atoms of two dimers in one row (Si–H and Si–H)", "note": "Its own record lists a doubt.", "r²SCAN+rVV10": 1.76, "HSE06-D3(BJ)": 1.67, "rev-vdW-DF2": 1.46, "RPBE": 1.3}, {"member": "at the two atoms of one dimer (Si–H and Si–H)", "r²SCAN+rVV10": 2.0, "HSE06-D3(BJ)": 1.95, "rev-vdW-DF2": 1.66, "RPBE": 1.51}], "agreement": {"margin": 0.03, "all methods but RPBE": {"on_each_member's_sign": {"agree": 2, "disagree": 0}, "on_each_pair's_order": {"agree": 1, "disagree": 0}}, "all methods": {"on_each_member's_sign": {"agree": 2, "disagree": 0}, "on_each_pair's_order": {"agree": 1, "disagree": 0}}, "HSE06-D3(BJ) against r²SCAN+rVV10": {"on_each_member's_sign": {"agree": 2, "disagree": 0}, "on_each_pair's_order": {"agree": 1, "disagree": 0}, "mean_difference": -0.07, "mean_absolute_difference_as_percent_of_the_mean_size": 3.7, "mean_absolute_difference_in_changes_between_members_as_percent_of_their_mean_size": 16.7}, "rev-vdW-DF2 against r²SCAN+rVV10": {"on_each_member's_sign": {"agree": 2, "disagree": 0}, "on_each_pair's_order": {"agree": 1, "disagree": 0}, "mean_difference": -0.32, "mean_absolute_difference_as_percent_of_the_mean_size": 17.0, "mean_absolute_difference_in_changes_between_members_as_percent_of_their_mean_size": 16.7}, "RPBE against r²SCAN+rVV10": {"on_each_member's_sign": {"agree": 2, "disagree": 0}, "on_each_pair's_order": {"agree": 1, "disagree": 0}, "mean_difference": -0.475, "mean_absolute_difference_as_percent_of_the_mean_size": 25.3, "mean_absolute_difference_in_changes_between_members_as_percent_of_their_mean_size": 12.5}}}]}